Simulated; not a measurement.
{"formula": "MgTiZn2", "space_group": "P4/mmm", "property": "magnetic ground state among collinear orders", "method": {"name": "r²SCAN", "program": "dft", "known_error": "On metals with no moment on V to Ni or in an f shell in our tests, it told rightly whether a magnet has a net moment or is an antiferromagnet in 4 of 7, gave moments to 7 of 18 that have no magnetic order, and made weak magnets' moments several times too large. Its competing phases and elements may have used any of our builds. Put on one zero, their energies agreed within 0.13 meV per atom in nine of ten, but about one magnetic run in fifty ended in another state."}, "notes": ["The moments are spins alone, and a site's is that within a sphere whose radius is about 0.4 of its atom's shortest bond."], "caution": "Some of these results are doubtful; see the notes after them.", "values": {"magnetic_order": "antiferromagnetic", "kind_of_order_is_decided_in_this_method": false, "net_moment_μB_per_formula_unit": 0.0, "site_moments_μB": {"Ti": [0.35, -0.35]}, "list_of_orders": [{"order": "the ground state's order (spins opposed in half of the Ti–Ti pairs at 4.37 Å)", "energy_meV_per_magnetic_atom": -4.0}, {"order": "no moments", "energy_meV_per_magnetic_atom": 0}]}, "structure": {"cell": {"a": 4.375, "c": 3.336}, "sites": [["Mg", "1a", 0, 0, 0], ["Ti", "1c", 0.5, 0.5, 0], ["Zn", "2e", 0, 0.5, 0.5]], "relaxed_in": "r²SCAN", "starting_structure": "a calculated one from the Alexandria database"}, "ground_state": {"method": "r²SCAN", "program": "dft", "energy_above_hull_meV_per_atom": 59}, "notes_on_the_results": {"notes": ["By their coarse meshes of k-points, the list's energies can be several meV off.", "The magnetic order is undecided, since the lowest states are too close to rank with confidence. The values are for one of them. Spins are parallel out to 3.34 Å, and opposed in half of the Ti–Ti pairs at 4.38 Å and in half at 5.50 Å. The spins form alternating (100) layers, 4.4 Å apart. Only some starts reach its moments, and DFT often gives such a metal moments that the real one lacks, so this one's may not be real.", "This is the lowest state found from eight collinear starts. The list's distances and energies, per Ti, are from rougher runs with fewer k-points, on the structure relaxed from parallel spins. With the two compared states relaxed and with the full k-points, this state lies 2.0 meV per Ti below the state without moments."]}}